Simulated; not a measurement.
{"formula": "Na3AlF6", "space_group": "P2_1/c", "property": "relaxed structure and ground state", "method": {"name": "PBE+D3", "program": "dft", "in_general": "The crystal is relaxed with density functional theory in a plane-wave PAW code, using PBE+D3, with spin. That is PBE, a GGA functional, with the D3(BJ) correction for dispersion forces. DFT starts from a learned potential's guess (PET-MAD or PET-OMat) where that lies near the starting structure, and from the starting structure too where the guess goes far. A few collinear magnetic orders are tried wherever a moment survives, and the relaxation keeps the starting symmetry unless such an order lowers it. All this is at 0 K, for perfectly ordered crystals, without zero-point energy, spin–orbit coupling or a Hubbard U."}, "structure": {"cell": {"a": 5.41, "b": 5.631, "c": 9.469, "beta": 124.59}, "sites": [["Na", "2a", 0, 0, 0], ["Na", "4e", 0.2312, 0.0559, 0.747], ["Al", "2d", 0.5, 0, 0.5], ["F", "4e", 0.1758, 0.1734, 0.4516], ["F", "4e", 0.2712, 0.7292, 0.4342], ["F", "4e", 0.3886, 0.048, 0.28]], "relaxed_in": "PBE+D3", "starting_structure": "a measured one from the Crystallography Open Database", "before_relaxation": {"space_group": "P2_1/c", "cell": {"a": 5.405, "b": 5.593, "c": 9.448, "beta": 124.71}, "sites": [["Na", "2a", 0, 0, 0], ["Na", "4e", 0.2344, 0.052, 0.7482], ["Al", "2d", 0.5, 0, 0.5], ["F", "4e", 0.1785, 0.1765, 0.453], ["F", "4e", 0.2715, 0.7285, 0.4362], ["F", "4e", 0.3848, 0.0436, 0.2818]]}}, "values": {"volume_Å3_per_atom": 11.87, "density_g_per_cm3": 2.94, "formation_energy_eV_per_atom": -3.174, "band_gap_eV": 6.92, "least_direct_gap_eV": 6.98, "magnetic_order": "none"}, "measured": ["Measured at an unlisted temperature: a = 5.405 Å, b = 5.593 Å, c = 9.448 Å and β = 124.71° (Ross et al., Journal of Solid State Chemistry, 2003; COD 9012281). The relaxed volume is 1.1% larger. In the measured cell, the relaxed fractional coordinates put every atom within 0.05 Å of its measured place."], "notes_on_the_results": {"notes": ["Relaxed Na₃AlF₆: space group P2_1/c, 20 atoms in the primitive cell, 11.87 Å³ per atom, 2.94 g/cm³", "Neighbours: Na1 has 6 F (2 at 2.23, 2 at 2.28 and 2 at 2.29 Å) [NaF₆ octahedron, angles 86 to 94°]. Na2 has 8 F at 2.29 to 2.84 Å [1 more F at 3.27 Å]. Al has 6 F (2 at 1.82, 2 at 1.83 and 2 at 1.84 Å) [AlF₆ octahedron]. F1 has 1 Al at 1.82 Å and 4 Na (2 at 2.23 to 2.31 and 2 at 2.61 to 2.72 Å). F2 has 1 Al at 1.84 Å and 4 Na at 2.29 to 2.84 Å. F3 has 1 Al at 1.83 Å and 3 Na (1 at 2.28, 1 at 2.29 and 1 at 2.34 Å). The shortest Na–Na distance is 3.16 Å and Na–Al 3.19 Å.", "Formation energy: −3.174 eV per atom, from bcc Na (space group Im-3m), fcc Al (space group Fm-3m) and F₂ molecules.", "Magnetism: no moments survive from a start with parallel spins.", "Band gap (PBE+D3): 6.92 eV, indirect, from the zone-boundary point k = (0.5, 0, 0) to Γ. The least direct gap is 6.98 eV, at Γ. Here k is in the reciprocal axes of the conventional cell."]}, "run_times": {"this_calculation": ["PBE+D3 single point, 2 runs (20 atoms): 8 s (36 k-points, spin-polarised) and 8 s (168 k-points) on 4 vCPUs (AMD EPYC).", "PBE+D3 relaxation (20 atoms, 36 k-points, 5 steps): 12 s on 4 vCPUs (AMD EPYC).", "PBE+D3 single point with band energies (20 atoms, 36 k-points, bands at 99 k-points): 10 s on 16 vCPUs (AMD EPYC).", "PBE+D3 single point with band energies (20 atoms, 36 k-points, bands at 27 k-points): 17 s on 4 vCPUs (Intel Xeon).", "s-dftd3, D3 dispersion energies at several volumes (20 atoms): 1 s on 4 vCPUs (AMD EPYC).", "Together these used 5.7 vCPU-minutes."]}}